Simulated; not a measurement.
{"formula": "TlNi(BO3)2", "space_group": "R-3", "property": "band gap", "method": {"name": "HSE06, without phonons or spin–orbit coupling, but for the values that name the coupling", "program": "dft", "known_error": "In our tests on 44 magnetic insulators of 3d metals, HSE06 missed the measured gap, mostly an edge of absorption, by 0.7 eV on average, and was usually too wide."}, "notes": ["The least direct gap is taken within one spin.", "HSE06's band edges were sought on its k-mesh, at points where the ground state's bands lie at or near their edges, and where its own levels pointed to a narrower gap. So a place that symmetry doesn't fix is usually taken from those bands, and is only rough.", "HSE06 can hold up moments and open a false gap in a compound that is really a metal, as many with one d electron or a mixed valence are.", "That is with the moments along c, and is only an estimate, since a magnet's band edges may be other states in the two methods.", "Coordinates of k are in the reciprocal axes of the conventional cell.", "The remaining notes are on the crystal's structure and ground state.", "r²SCAN+U can choose the wrong magnetic order, or give one to a crystal that really has none."], "caution": "The crystal's structure or ground state is in some doubt; see the notes after the results.", "structure": {"cell": {"a": 4.75, "c": 15.23}, "sites": [["Tl", "3a", 0, 0, 0], ["Ni", "3b", 0, 0, 0.5], ["B", "6c", 0, 0, 0.24], ["O", "18f", 0.0311, 0.3036, 0.2428]], "relaxed_in": "r²SCAN+U (U = 2.4 eV on Ni)", "starting_structure": "a calculated one from the Alexandria database"}, "values": {"band_gap_eV": 1.71, "gap_type": "indirect", "valence_top_at": "near k = (0.47, −0.22, 0.08)", "conduction_bottom_at": "near k = (0.33, −0.15, 1.42)", "least_direct_gap_eV": 1.81, "least_direct_gap_at": "zone-boundary point k = (0, 0.5, 1)", "band_gap_with_spin_orbit_eV": 1.71, "sizes_of_the_largest_moments_within_atomic_spheres_μB": {"Ni": 0.96}}, "ground_state": {"method": "r²SCAN+U", "program": "dft", "energy_above_hull_meV_per_atom": 48, "band_gap_eV": 0.32, "band_gap_with_spin_orbit_eV": 0.32, "magnetic_order": "ferromagnetic", "kind_of_order_is_decided_in_this_method": false}, "notes_on_the_results": {"notes": ["Both edges belong to the majority spin.", "Spin–orbit coupling doesn't change the gap in r²SCAN+U on this structure, and so is taken not to change HSE06's.", "The coupling changes the ground state's gap by at most a third, and on average narrows its direct gaps by under a third of the least one, so the bands are taken not to be inverted by it.", "The remaining notes are on the crystal's structure and ground state.", "The magnetic order is undecided, since the lowest states are too close to rank with confidence.", "A distortion to a lower symmetry strains the crystal by up to 2.9% and shifts atoms by up to 0.08 Å, which is averaged out in the structure that is given."]}, "run_times": {"this_property": ["HSE06 single point with band energies (10 atoms, 100 k-points, bands at 9 k-points, spin-polarised): 41 s on 16 vCPUs (Intel Xeon)."]}}